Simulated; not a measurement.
{"formula": "NaScTe2", "space_group": "R-3m", "property": "refractive index and optical absorption", "method": {"name": "r²SCAN+rVV10 by independent particles, moved to HSE06's gap, without excitons, local fields, phonons or spin–orbit coupling", "program": "dft", "known_error": "In our tests on 54 crystals with direct gaps over 1.2 eV, it missed the refractive index measured below the gap by 3% on average, while Abbe numbers were about a quarter too high, and absorption near the edge was often only half the measured."}, "notes": ["If p, d or f levels of Te form a band edge, spin–orbit coupling mixes them, which can shrink the spread between polarisations.", "The onsets share the error of HSE06's gap. In our tests on 150 semiconductors to which it gave 1 to 4 eV, HSE06 missed the measured gap by 0.3 eV on average, and was up to about 1 eV too narrow in ionic ones.", "The remaining notes are on the crystal's structure and ground state.", "Without spin–orbit coupling, a narrow gap in r²SCAN+rVV10 of a compound of Sb, Te, Hg or Tl can be too wide as well as too narrow.", "With spin–orbit coupling a gap in r²SCAN+rVV10 is usually too narrow, so it needn't be nearer the real one than the gap without."], "caution": "Some of these results are doubtful; see the notes after them.", "values": {"refractive_index_at_long_wavelengths": 2.76, "electronic_permittivity": 7.61, "refractive_index_at_589_nm": 3.44, "refractive_index_at_589_nm_by_polarisation": {"across c": 3.7, "along c": 2.86}, "birefringence_at_long_wavelengths": 0.279, "birefringence_at_589_nm": 0.841, "abbe_number": null, "onset_of_direct_absorption_at_1_per_μm_eV": 2.15, "onset_above_band_gap_eV": 0.74, "onset_of_direct_absorption_at_10_per_μm_eV": 2.27, "direct_absorption_at_589_nm_per_μm": 0, "efficiency_of_an_ideal_solar_cell_0.5_μm_thick_by_direct_absorption_percent": 11.5}, "structure": {"cell": {"a": 4.213, "c": 22.2}, "sites": [["Na", "3a", 0, 0, 0], ["Sc", "3b", 0, 0, 0.5], ["Te", "6c", 0, 0, 0.241]], "relaxed_in": "r²SCAN+rVV10", "starting_structure": "a calculated one, made by putting other elements into a structure from the Materials Project or the Crystallography Open Database and relaxing it with the learned potential PET-OMat"}, "ground_state": {"method": "r²SCAN+rVV10", "program": "dft", "energy_above_hull_meV_per_atom": 0, "magnetic_order": "none"}, "notes_on_the_results": {"notes": ["Every transition is moved up by 0.62 eV, which makes the least direct gap 2.15 eV, as in HSE06. The band gap in HSE06 is 1.41 eV, and without phonons nothing is absorbed between the two.", "The transition across r²SCAN+rVV10's least direct gap, at Γ, is allowed: its Kane energy 2|p|²/m is 1.97 eV, as a mean over polarisations (2.9 across c and 0.04 along c). Several states lie at each end, and the Kane energy is summed over those at one end.", "Some polarisation reaches 1 per μm at 2.15 eV, and at 2.57 eV all of them do, a spread of 0.43 eV. By axis, it is first reached at 2.15 eV across c and 2.57 eV along c.", "Up to 9 eV, the mean ε₂, smoothed by 0.1 eV, has peaks of 10 at 3.1 eV, 11 at 4.3 eV, 8.9 at 7.2 eV and 5.4 at 8.3 eV.", "The mean index rises by 0.3388 from 656 to 486 nm, for an Abbe number of 7.2, which doesn't count, since the crystal absorbs at or near those wavelengths.", "Sunlight (AM1.5G) offers 32.5 mA/cm² above the band gap of 1.41 eV, of which a film 500 nm thick on a mirror, with no reflection at its front, absorbs 11.5 by direct transitions. With only the radiative loss of a perfect absorber with that gap, a film's efficiency would be 11.5%. With so indirect a gap a real film also absorbs with a phonon's help, as silicon does, and could be far more efficient.", "Spin–orbit coupling, which is left out, narrows the least direct gap by 0.35 eV, and may move the onsets by as much. The absorption at 589 nm could then be much stronger. A solar cell's efficiency could be far from this one."]}, "run_times": {"this_property": ["HSE06 single point with band energies (4 atoms, 196 k-points, bands at 3 k-points): 12 s on 16 vCPUs (AMD EPYC).", "r²SCAN+rVV10 single point with independent-particle optics (4 atoms, 338 k-points, 169-point k-mesh for the optics, 52 bands, k·p interpolation between the k-points): 37 s on 4 vCPUs (Intel Xeon).", "r²SCAN+rVV10 single point with independent-particle optics (4 atoms, 338 k-points, 1 k-point for the optics, 14 empty bands): 24 s on 4 vCPUs (Intel Xeon).", "Together these used 7.3 vCPU-minutes."]}}